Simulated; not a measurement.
{"formula": "Ra2CuWO6", "space_group": "I4/mmm", "property": "band gap", "method": {"name": "HSE06, without phonons or spin–orbit coupling, but for the values that name the coupling", "program": "dft", "known_error": "In our tests on nine magnetic oxides of copper, HSE06's gap was always wider than the measured one, by 1.4 eV on average."}, "notes": ["Whether the gap is direct is judged in the zone of the magnetic cell, which is twice as large as the crystal's primitive cell and folds its bands.", "Excitations within a partly filled d shell can absorb light far below this gap.", "That is with the moments along c, and is only an estimate, since a magnet's band edges may be other states in the two methods.", "The remaining notes are on the crystal's structure and ground state.", "Nearly all the compounds of Ra from which the hull is built are copies of like elements' compounds, so a missing competing phase is likelier than usual.", "r²SCAN can choose the wrong magnetic order, or give one to a crystal that really has none."], "values": {"band_gap_eV": 3.39, "gap_type": "indirect", "least_direct_gap_eV": 3.5, "band_gap_with_spin_orbit_eV": 3.37, "sizes_of_the_largest_moments_within_atomic_spheres_μB": {"Cu": 0.77}}, "structure": {"cell": {"a": 5.584, "c": 9.117}, "sites": [["Ra", "4d", 0, 0.5, 0.25], ["Cu", "2a", 0, 0, 0], ["W", "2b", 0, 0, 0.5], ["O", "4e", 0, 0, 0.2905], ["O", "8h", 0.2538, 0.2538, 0]], "relaxed_in": "r²SCAN", "starting_structure": "a guess, made by putting other elements into another crystal's structure, with its cell estimated from like compounds, by learned potentials and a fit to DFT's volumes"}, "ground_state": {"method": "r²SCAN", "program": "dft", "energy_above_hull_meV_per_atom": 29, "band_gap_eV": 1.54, "band_gap_with_spin_orbit_eV": 1.52, "magnetic_order": "antiferromagnetic"}, "notes_on_the_results": {"notes": ["The gap with spin–orbit coupling is HSE06's, less the 0.02 eV that the coupling takes from the gap in r²SCAN on this structure."]}, "run_times": {"this_property": ["HSE06 single point with band energies (20 atoms, 24 k-points, bands at 8 k-points, spin-polarised): 36 s on 32 vCPUs (AMD EPYC)."]}}